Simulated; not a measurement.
{"formula": "MoSeS", "space_group": "R3m", "property": "lattice thermal conductivity", "of": {"temperature_K": 300}, "method": {"name": "the phonons' Boltzmann equation with three-phonon, four-phonon and isotope scattering, and wave-like tunnelling between branches, on forces from r²SCAN+rVV10", "program": "The DFT code, phono3py 4.13 and FourPhonon 1.3, with our own scripts for the force constants", "known_error": "In our test of r²SCAN+rVV10 near 300 K on 14 crystals of layers or chains, and none of molecules, it was typically a factor of 1.4 from the measured value, and mostly too high."}, "notes": ["Se and S are ordered here on sites with like surroundings, over which a real sample may mix them at random. The conductivity is the ordered model's. Scattering by disorder is left out, so the disordered alloy's may be several times lower, above all where it mixes unlike masses.", "The conductivity is a mean over directions, for the perfect lattice as it is at 0 K, whether or not that survives to this temperature.", "The force constants were fitted to the forces in 128 randomly displaced supercells, with Born charges found by perturbation theory with r²SCAN.", "Across weak bonds the value is the least sure: in three layered crystals, other random supercells moved it by 11 to 24%, and the ratio of the best direction to the worst by up to 37%.", "The strongest bonds set the cubic forces' share, which says little of a loosely held atom.", "The carriers' medians are weighted by the heat that each mode carries, and that of the free path needn't be the product of the other two. These medians follow whichever modes still carry the heat, so more scattering can raise them.", "The carriers' speed along a direction is only its part that way, and the figures that name no direction are of the mean.", "Branches are counted from the lowest at each wavevector.", "The phonons' mesh has 4,761 wavevectors, and a listed mode's share of the heat is that of all its equivalent wavevectors together. The modes nearest Γ also stand for the longer waves that the mesh misses, so their shares, and those of the lowest frequencies, depend on the mesh.", "The grains' walls are taken to scatter every phonon. The values by axis within one grain have the bulk crystal's tunnelling.", "Wavevectors q are in the reciprocal axes of the conventional cell."], "caution": "The crystal's structure or ground state is in some doubt; see the notes after the results.", "structure": {"cell": {"a": 3.241, "c": 19.07}, "sites": [["Mo", "3a", 0, 0, 0], ["Se", "3a", 0, 0, 0.2447], ["S", "3a", 0, 0, 0.4131]], "relaxed_in": "r²SCAN+rVV10", "starting_structure": "a calculated one from the Open Quantum Materials Database"}, "values": {"conductivity_W_per_m_K": 46, "conductivity_by_axis_W_per_m_K": {"a": 68, "b": 68, "c": 3.0}, "isotopically_pure_conductivity_W_per_m_K": 52, "conductivity_in_100_nm_grains_W_per_m_K": 19, "conductivity_by_axis_within_one_100_nm_grain_W_per_m_K": {"a": 28, "b": 28, "c": 0.98}, "frequency_below_which_heat_is_carried_in_100_nm_grains_cm-1": {"50%": 100, "90%": 159}, "percent_of_heat_by_the_lowest_three_branches_in_100_nm_grains": 95, "lattice_thermal_diffusivity_mm2_per_s": 24, "isochoric_heat_capacity_MJ_per_m3_K": 1.89, "heat_carriers": {"median_free_path_nm": 140, "median_speed_km_per_s": 3.2, "median_lifetime_ps": 31, "percent_of_heat_capacity_that_carries_half_the_heat": 3.8}, "heat_carriers_along_the_best_direction": {"median_speed_km_per_s": 2.8, "median_lifetime_ps": 30, "percent_of_heat_capacity_that_carries_half_the_heat": 2.5}, "heat_carriers_along_the_worst_direction": {"median_speed_km_per_s": 1.5, "median_lifetime_ps": 110, "percent_of_heat_capacity_that_carries_half_the_heat": 0.11}, "frequency_below_which_heat_is_carried_cm-1": {"50%": 81, "90%": 142}, "percent_of_heat_by_frequency_cm-1": {"0 to 20": 4, "20 to 40": 15, "40 to 60": 14, "60 to 80": 14, "80 to 100": 19, "100 to 120": 14, "120 to 140": 10, "140 to 160": 5, "160 to 180": 2, "over 180": 3}, "percent_of_heat_by_branch": {"1": 30, "2": 29, "3": 39, "4": 1, "5": 1, "6": 0, "7 to 9": 1}, "modes_that_carry_the_most_heat": [{"branch": 3, "at": "q = (1/23, 0, 0)", "equivalent_wavevectors": 6, "frequency_cm-1": 31, "speed_km_per_s": 5.9, "lifetime_ps": 220, "percent_of_heat": 3.1}, {"branch": 3, "at": "q = (0, 1/23, 1/3)", "equivalent_wavevectors": 6, "frequency_cm-1": 32, "speed_km_per_s": 5.5, "lifetime_ps": 200, "percent_of_heat": 2.5}, {"branch": 3, "at": "q = (1/23, 1/23, 1/3)", "equivalent_wavevectors": 12, "frequency_cm-1": 53, "speed_km_per_s": 5.5, "lifetime_ps": 92, "percent_of_heat": 1.8}, {"branch": 3, "at": "q = (1/23, 0, 1/3)", "equivalent_wavevectors": 6, "frequency_cm-1": 33, "speed_km_per_s": 5.5, "lifetime_ps": 120, "percent_of_heat": 1.5}, {"branch": 2, "at": "q = (1/23, 0, 0)", "equivalent_wavevectors": 6, "frequency_cm-1": 18, "speed_km_per_s": 3.5, "lifetime_ps": 230, "percent_of_heat": 1.2}, {"branch": 3, "at": "q = (1/23, 1/23, 0)", "equivalent_wavevectors": 6, "frequency_cm-1": 52, "speed_km_per_s": 5.6, "lifetime_ps": 100, "percent_of_heat": 1.1}, {"branch": 3, "at": "q = (1/23, 1/23, 2/3)", "equivalent_wavevectors": 12, "frequency_cm-1": 55, "speed_km_per_s": 5.2, "lifetime_ps": 66, "percent_of_heat": 1.0}, {"branch": 2, "at": "q = (1/23, 0, 1/3)", "equivalent_wavevectors": 6, "frequency_cm-1": 20, "speed_km_per_s": 3.2, "lifetime_ps": 210, "percent_of_heat": 0.9}], "heat_capacity_weighted_anharmonic_linewidth_percent_of_frequency": 0.25, "cubic_forces_at_classical_thermal_displacements_percent_of_harmonic": 12, "four_phonon_percent_of_heat_carrying_phonons_scattering": 2, "tunnelling_percent_of_conductivity": 0}, "ground_state": {"method": "r²SCAN+rVV10", "program": "dft", "energy_above_hull_meV_per_atom": 7, "magnetic_order": "none"}, "notes_on_the_results": {"notes": ["The conductivity would be 2% higher without four-phonon scattering, and 22% lower in the relaxation-time approximation.", "Our own correction for the longest sound waves, which phono3py's mesh samples poorly, gives 5% of the conductivity.", "By the fitted force constants, the lowest optical mode at Γ is 208 cm⁻¹, moving the atoms mostly perpendicular to c, with 58% of its kinetic energy on Se, 27% on S and 15% on Mo; and the lowest mode of the waves that double the cell, at q = (0, 0, 3/2), is 27 cm⁻¹, moving the atoms mostly perpendicular to c, with 47% of its kinetic energy on Mo, 38% on Se and 15% on S. Under 40 cm⁻¹ the fit can be off by tens of cm⁻¹, and can hide a weak instability.", "A separate calculation of its harmonic spectrum, by frozen waves, found no imaginary mode at its own wavevectors.", "The remaining notes are on the crystal's structure and ground state.", "At its size, the gap in r²SCAN+rVV10 is typically 20 to 40% too narrow, by our tests, and can be under half the real one."]}, "run_times": {"this_property": ["Drawing of randomly displaced supercells: 2 s on 4 vCPUs (AMD EPYC).", "r²SCAN+rVV10 single point, 46 runs: from 7 s (24 atoms, 18 k-points) to 20 s (30 atoms, 32 k-points) on 16 vCPUs (AMD EPYC), summing to 8.5 min.", "r²SCAN+rVV10 single point, 86 runs: from 10 s (21 atoms, 12 k-points) to 24 s (30 atoms, 10 k-points) on 4 vCPUs (AMD EPYC), summing to 23 min.", "r²SCAN DFPT permittivity and Born charges with their ground state (3 atoms, 338 k-points, further k-points of its own for the field's response): 16 s on 4 vCPUs (AMD EPYC).", "phono3py and FourPhonon, phonon Boltzmann transport with three-phonon scattering and randomly sampled four-phonon processes, after a fit of force constants to given forces (3 atoms, 4,761 three-phonon q-points): 4.4 min on 16 vCPUs (AMD EPYC).", "Together these used 5.0 vCPU-hours."]}}